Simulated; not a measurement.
{"formula": "Ca2Au6Sn", "space_group": "P-3m1", "property": "plasma frequency and Fermi velocity", "method": {"name": "r²SCAN", "program": "The DFT code and BoltzTraP2 26.3.1", "known_error": "In our tests on 28 metals, its plasma frequencies missed the measured ones by 13% in the median and were mostly too high, most of all in the magnets Fe and FeSn, at 1.7 and 2.6 times the measured."}, "notes": ["BoltzTraP2 interpolated the bands from 395 irreducible k-points. The sums over the Fermi surface are at 300 K, without spin–orbit coupling. The plasma frequency is Drude's, unscreened. All electrons are taken to have one mean free path λ, which isn't calculated. Correlations that make electrons heavier are left out."], "values": {"plasma_frequency_eV": 5.08, "rms_fermi_velocity_1e5_m_per_s": 8.46, "resistivity_times_mean_free_path_1e-16_ohm_m2": 16.9, "lowest_plasma_frequency_eV": 3.87, "highest_plasma_frequency_eV": 5.58, "resistivity_times_mean_free_path_along_best_axis_1e-16_ohm_m2": 14.4, "resistivity_times_mean_free_path_along_worst_axis_1e-16_ohm_m2": 25.7}, "structure": {"cell": {"a": 6.352, "c": 5.568}, "sites": [["Ca", "2d", "1/3", "2/3", 0.167], ["Au", "6i", 0.1871, 0.8129, 0.676], ["Sn", "1a", 0, 0, 0]], "relaxed_in": "r²SCAN", "starting_structure": "a calculated one from the Alexandria database"}, "ground_state": {"method": "r²SCAN", "program": "dft", "energy_above_hull_meV_per_atom": 6, "magnetic_order": "none"}, "notes_on_the_results": {"notes": ["The plasma frequency is 5.58 eV in the ab plane and 3.87 along c, with a root mean square of 5.08. On their own k-mesh, these sums have 0.30 states per eV and atom at the Fermi level.", "The resistivity times λ is 14.4 × 10⁻¹⁶ Ω m² in the ab plane and 25.7 along c, with a harmonic mean of 16.9."]}, "run_times": {"this_property": ["r²SCAN single point with band energies (9 atoms, 252 k-points, bands at 62 k-points): 31 s on 4 vCPUs (AMD EPYC).", "r²SCAN single point with band energies, 4 runs (9 atoms, 252 k-points): from 15 s (bands at 395 k-points) to 22 s (bands at 320 k-points) on 16 vCPUs (AMD EPYC), summing to 76 s.", "BoltzTraP2, band interpolation and Boltzmann transport, 3 runs (9 atoms): from 8 s (4 bands, 62 irreducible k-points) to 11 s (5 bands, 395 irreducible k-points) on 4 vCPUs (AMD EPYC), summing to 28 s.", "Together these used 24 vCPU-minutes."]}}